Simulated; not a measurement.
{"formula": "Gd2MoO6", "space_group": "I4_1/acd", "property": "lattice thermal conductivity", "of": {"temperature_K": 300}, "method": {"name": "the phonons' Boltzmann equation with three-phonon, four-phonon and isotope scattering but none by spins, and wave-like tunnelling between branches, on forces from r²SCAN", "program": "The DFT code, phono3py 4.13 and FourPhonon 1.3, with our own scripts for the force constants", "known_error": "In our test of r²SCAN near 300 K on 44 crystals that are bonded in three dimensions, it lay typically 13% above single crystals' measured values and 50% above polycrystals', and one in ten was off by a factor of 2. None of those was a metal or a magnet, or held hydrogen."}, "notes": ["The crystal is taken as perfectly ordered, and any mixing of its elements on one kind of site, as in a solid solution, would usually lower the conductivity, and greatly if their masses differ widely.", "The conductivity is a mean over directions, for the perfect lattice as it is at 0 K, whether or not that survives to this temperature.", "The force constants were fitted to the forces in 40 randomly displaced supercells, with Born charges found by perturbation theory with PBEsol+U, on the crystal as relaxed in that, with a U of 4.38 eV on Mo.", "The forces are those of the antiferromagnetic state that was calculated, at 0 K. Heat that the spins carry is left out, and so is their scattering of phonons. That scattering would lower the lattice's part, above all where the spins are disordered. In our test at 300 K, MnF₂, MnO and MnTe, and NiO and Fe₂O₃ with a U, came out at 0.7 to 1.4 times their measured conductivities, but Cr₂O₃ at 3.4 times.", "The strongest bonds set the cubic forces' share, which says little of a loosely held atom.", "The carriers' medians are weighted by the heat that each mode carries, and that of the free path needn't be the product of the other two. These medians follow whichever modes still carry the heat, so more scattering can raise them.", "Branches are counted from the lowest at each wavevector.", "The phonons' mesh has 150 wavevectors, and a listed mode's share of the heat is that of all its equivalent wavevectors together. The modes nearest Γ also stand for the longer waves that the mesh misses, so their shares, and those of the lowest frequencies, depend on the mesh.", "Tunnelling between branches is in the conductivity, and is left out of the shares of the heat and of the medians.", "The grains' walls are taken to scatter every phonon. The values by axis within one grain have the bulk crystal's tunnelling.", "An element's sites are numbered in the order in which the structure lists them.", "The heat capacity and the diffusivity too are the vibrations' alone.", "Wavevectors q are in the reciprocal axes of the conventional cell.", "The remaining notes are on the crystal's structure and ground state.", "The gap in r²SCAN is typically 20 to 30% too narrow, by our tests.", "r²SCAN can choose the wrong magnetic order, or give one to a crystal that really has none."], "structure": {"origin_choice": 2, "cell": {"a": 5.548, "c": 31.24}, "sites": [["Gd", "16d", 0, 0.25, 0.0373], ["Mo", "8a", 0, 0.25, 0.375], ["O", "16e", 0.2427, 0, 0.25], ["O", "32g", 0.1722, 0.0741, 0.8382]], "relaxed_in": "r²SCAN", "starting_structure": "a guess, made by putting other elements into another crystal's structure, and relaxing or resizing it with learned potentials"}, "values": {"conductivity_W_per_m_K": 2.8, "conductivity_by_axis_W_per_m_K": {"a": 3.2, "b": 3.2, "c": 2.0}, "isotopically_pure_conductivity_W_per_m_K": 2.8, "conductivity_in_100_nm_grains_W_per_m_K": 2.5, "conductivity_by_axis_within_one_100_nm_grain_W_per_m_K": {"a": 3.1, "b": 3.1, "c": 1.5}, "frequency_below_which_heat_is_carried_in_100_nm_grains_cm-1": {"50%": 124, "90%": 476}, "percent_of_heat_by_the_lowest_three_branches_in_100_nm_grains": 21, "lattice_thermal_diffusivity_mm2_per_s": 1.2, "isochoric_heat_capacity_MJ_per_m3_K": 2.4, "heat_carriers": {"median_free_path_nm": 3.2, "median_speed_km_per_s": 2.4, "median_lifetime_ps": 2.0, "percent_of_heat_capacity_that_carries_half_the_heat": 6.2}, "frequency_below_which_heat_is_carried_cm-1": {"50%": 97, "90%": 458}, "percent_of_heat_by_frequency_cm-1": {"0 to 100": 51, "100 to 200": 13, "200 to 300": 7, "300 to 400": 12, "400 to 500": 10, "500 to 600": 4, "over 600": 3}, "percent_of_heat_by_branch": {"1": 8, "2": 9, "3": 11, "4": 4, "5": 8, "6": 1, "7 to 108": 60}, "modes_that_carry_the_most_heat": [{"branch": 3, "at": "q = (0, 0, 1/3)", "equivalent_wavevectors": 2, "frequency_cm-1": 21, "speed_km_per_s": 5.8, "lifetime_ps": 120, "percent_of_heat": 8.5}, {"branch": 5, "at": "q = (1/5, 0, 1/3)", "equivalent_wavevectors": 8, "frequency_cm-1": 60, "speed_km_per_s": 4.0, "lifetime_ps": 4.1, "percent_of_heat": 3.0}, {"branch": 1, "at": "q = (1/5, 0, 1/3)", "equivalent_wavevectors": 8, "frequency_cm-1": 30, "speed_km_per_s": 2.4, "lifetime_ps": 7.3, "percent_of_heat": 2.0}, {"branch": 2, "at": "q = (1/5, 0, 2/3)", "equivalent_wavevectors": 8, "frequency_cm-1": 39, "speed_km_per_s": 2.7, "lifetime_ps": 7.8, "percent_of_heat": 2.0}, {"branch": 5, "at": "q = (0, 0, 2/3)", "equivalent_wavevectors": 2, "frequency_cm-1": 41, "speed_km_per_s": 5.7, "lifetime_ps": 21, "percent_of_heat": 2.0}, {"branch": 2, "at": "q = (1/5, 0, 1/3)", "equivalent_wavevectors": 8, "frequency_cm-1": 32, "speed_km_per_s": 2.6, "lifetime_ps": 6.2, "percent_of_heat": 1.9}, {"branch": 1, "at": "q = (1/5, 0, 2/3)", "equivalent_wavevectors": 8, "frequency_cm-1": 34, "speed_km_per_s": 2.5, "lifetime_ps": 6.6, "percent_of_heat": 1.5}, {"branch": 2, "at": "q = (1/5, 0, 0)", "equivalent_wavevectors": 4, "frequency_cm-1": 29, "speed_km_per_s": 2.4, "lifetime_ps": 7.7, "percent_of_heat": 1.2}], "heat_capacity_weighted_anharmonic_linewidth_percent_of_frequency": 3.4, "cubic_forces_at_classical_thermal_displacements_percent_of_harmonic": 14, "four_phonon_percent_of_heat_carrying_phonons_scattering": 9, "tunnelling_percent_of_conductivity": 21}, "ground_state": {"method": "r²SCAN", "program": "dft", "energy_above_hull_meV_per_atom": 9, "magnetic_order": "antiferromagnetic"}, "notes_on_the_results": {"notes": ["The conductivity would be 9% higher without four-phonon scattering, and unchanged in the relaxation-time approximation.", "Our own correction for the longest sound waves, which phono3py's mesh samples poorly, has taken 9% off the conductivity.", "Tunnelling isn't calculated again for the mean values without four-phonon scattering, with one isotope of each element and in grains, but is held at 0.58 W/(m K).", "By the fitted force constants, the lowest optical mode at Γ is 37 cm⁻¹, moving the atoms mostly perpendicular to c, with 69% of its kinetic energy on Gd, 16% on Mo and 15% on O; and the lowest mode of the waves that double the cell, at the zone-boundary point q = (0, 0, 1), is 24 cm⁻¹, moving the atoms mostly perpendicular to c, with 64% of its kinetic energy on Gd, 18% on O (12% on O2) and 18% on Mo. Under 40 cm⁻¹ the fit can be off by tens of cm⁻¹, and can hide a weak instability.", "A separate calculation of its harmonic spectrum, by frozen waves, found no imaginary mode at its own wavevectors.", "The remaining notes are on the crystal's structure and ground state.", "The crystal lies 9 meV per atom above another structure of this formula, one from the Materials Project in space group C2/c."]}, "run_times": {"this_property": ["Drawing of randomly displaced supercells: 5 s on 4 vCPUs (AMD EPYC).", "r²SCAN single point, 44 runs (spin-polarised): from 29 s (108 atoms, 2 k-points) to 9.1 min (180 atoms, 2×2×2 k-mesh) on 16 vCPUs (AMD EPYC), summing to 69 min.", "PBEsol+U single point (36 atoms, 25 k-points, spin-polarised): 50 s on 4 vCPUs (AMD EPYC).", "PBEsol+U single point (36 atoms, 100 k-points, spin-polarised): 42 s on 16 vCPUs (AMD EPYC).", "PBEsol+U relaxation (36 atoms, 25 k-points, spin-polarised, 6 steps): 31 s on 16 vCPUs (AMD EPYC).", "PBEsol+U single point with band energies, 2 runs (36 atoms, 100 k-points, spin-polarised): 66 s (bands at 17 k-points) and 77 s (bands at 30 k-points) on 16 vCPUs (AMD EPYC).", "PBEsol+U DFPT permittivity and Born charges with their ground state (36 atoms, 49 k-points, 128-point k-mesh for the field's response in a reduced basis, spin-polarised): 12 min on 32 vCPUs (AMD EPYC).", "phono3py and FourPhonon, phonon Boltzmann transport with three-phonon scattering and randomly sampled four-phonon processes, after a fit of force constants to given forces (36 atoms, 150 three-phonon q-points): 8.4 min on 16 vCPUs (Intel Xeon).", "Together these used 28 vCPU-hours."]}}